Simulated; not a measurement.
{"material": "I4₁/amd MoB(001) on P-62m Pd₂Ge(10-10)", "family": "joints between two conductors", "design": {"substrate": "Pd2Ge", "film": "MoB", "fit": 1}, "method": "One abrupt interface between two stoichiometric slabs in vacuum, at 0 K, with the film strained to the substrate. Indices are on the axes of each space group's standard setting. Each crystal was relaxed beforehand in r²SCAN+rVV10 in VASP. The learned potential PET-MAD ranked its faces and endings, and with D3 chose the arrangement, and but for magnetic metals and some other magnets set the film's thinning and inner displacements and each slab's far face, which DFT holds as they are. r²SCAN+rVV10 in our DFT code (PAW, 480 eV, dipole correction) relaxed up to 6 Å on each side of the interface, and the same atoms of each slab alone, for up to three pairs of endings. The values are those of the pair whose joined cell has the lowest energy in that DFT, once their unlike far faces are allowed for. The joined cells have the same atoms, and what one far face costs more than another is taken from single points of the same method, on slabs as wide as one repeat of the ending, which have those far faces, as the potential relaxed them, under the same top.", "check_against_measurements": {"summary": "The works were compared with published values for 30 pairs. The 6 pairs of solid elements, whose values rest on estimated surface energies, were 0.27 J/m² off (root mean square), but the 24 of a metal on a carbide, nitride or boride, mostly measured as liquid drops and then raised by 28% (the median by which the solid metals' calculated surface energies exceed their liquids' measured surface tensions), were 1.3 J/m² too high on average, and their differences hardly beat predicting none (1.15 against 1.26 J/m²). The work functions of 41 faces, nearly all of elements, were 0.31 eV off, and 0.11 eV too low on average. Works between other compounds, and the distance, are unchecked. About a fifth of the library was added after this comparison: most of its magnets, ordered alloys and semimetals, every crystal of over 24 atoms, and those with Pr, Nd or a noble gas.", "properties": {"work of separation": {"bar": "missed, with an error in a change of 1.18 J/m², against a bar of 0.45 and 1.44 for predicting no change", "least_change_taken_as_resolved": "1.45 J/m²"}, "contact potential": {"bar": "missed, with an error in a change of 0.41 eV, against a bar of 0.30 and 0.82 for predicting no change", "least_change_taken_as_resolved": "0.45 eV"}}}, "warnings": ["Nothing tests how far the two crystals would react in time, or whether this interface could be grown. Other faces, endings or oxygen contents can give very different values."], "caution": "Some of these results are doubtful; see the notes after them.", "substrate": {"formula": "Pd2Ge", "space_group": "P-62m", "lattice_lengths_A": [6.668, 6.668, 3.485], "face": "(10-10)", "cells_in_the_ending": 1, "outer_planes_before_relaxing": "Pd, Ge at 0.3 Å, Pd at 0.7 Å, Pd₂Ge at 2.3 Å", "on_the_relaxed_bare_face": "each element's outermost atom lies at a depth of 0.0 Å for Pd and 0.2 Å for Ge", "bare_work_function_eV": 4.77}, "film": {"formula": "MoB", "space_group": "I4_1/amd", "lattice_lengths_A": [3.115, 3.115, 16.951], "face": "(001)", "cells_in_the_ending": 1, "outer_planes_before_relaxing": "B, Mo at 0.7 Å, Mo at 2.5 Å", "on_the_relaxed_bare_face": "each element's outermost atom lies at a depth of 0.0 Å for B and 0.4 Å for Mo", "note": "The lattice lengths are the unstrained crystal's, and the bare levels the strained film's.", "bare_work_function_eV": 4.71}, "fit": "5 cells of MoB(001) on 2 of Pd₂Ge(10-10), with [120] along [1-210], in 46.5 Å² and 96 atoms; the film is strained by +0.1% and −4.3% in the plane and +2.0% along its normal", "values": {"work_of_separation_J_per_m2": 3.16, "shortest_distance_across_A": 2.07, "contact_potential_eV": -0.06}, "standard_errors": {"work_of_separation_J_per_m2": 0.04, "contact_potential_eV": 0.03, "shortest_distance_across_A": 0.02}, "definitions": {"work_of_separation_J_per_m2": "The energy to part the interface into two relaxed slabs, with the film still strained.", "shortest_distance_across_A": "The shortest distance between an atom of the substrate and one of the film.", "contact_potential_eV": "The film's work function less the substrate's, on the bare faces that join.", "standard_errors": "Rough allowances for tied endings, a field in a slab, charge in r²SCAN's bands or a semimetal's gap on the k-mesh. They aren't statistical, and leave out the method's own error."}, "search": ["the learned potential PET-MAD, with D3's dispersion, relaxed 30 placings of 3 pairs of endings, and has a work of separation of 3.29 J/m² for this one", "Pd₂Ge ends, before relaxing and in one cell of its face, in Pd, Ge at 0.3 Å, Pd at 0.7 Å, Pd₂Ge at 2.3 Å", "MoB ends, before relaxing and in one cell of its face, in B, Mo at 0.7 Å, Mo at 2.5 Å"], "other_endings": null, "bonding": "shortest distance across 2.07 Å (B–Pd, the film's atom first); contacts within 1.17 times their covalent radii and 0.7 Å of both atoms' shortest: B–Pd 12.9 per nm² at 2.07–2.41 Å, B–Ge 2.2 per nm² at 2.25 Å, Mo–Ge 4.3 per nm² at 2.60–2.67 Å, Mo–Pd 8.6 per nm² at 2.75–2.92 Å", "structure": {"cell_A": [[0.0, 6.668, 0.0], [-6.969, 0.0, 0.0], [0.0, 0.0, 38.4]], "symbols": "Pd Ge Pd Pd Pd Ge Pd Ge Pd Pd Ge Pd Pd Pd Ge Pd Ge Pd Pd Ge Pd Pd Pd Ge Pd Ge Pd Pd Ge Pd Pd Pd Ge Pd Ge Pd B Mo Mo B B Mo Mo B B Mo Mo B B Mo Mo B B Mo Mo B B Mo Mo B B Mo Mo B B Mo Mo B B Mo Mo B B Mo Mo B B Mo Mo B B Mo Mo B B Mo Mo B B Mo Mo B B Mo Mo B", "substrate_atoms": 36, "positions_from_the_learned_potential_A": [[-3.49, 1.72, 7.68], [-1.74, 6.64, 7.88], [-1.75, 4.18, 8.14], [-3.49, 5.94, 9.7], [-1.75, 1.59, 9.85], [-3.49, 3.36, 9.67], [-1.74, 4.23, 11.26], [-1.74, 6.66, 11.68], [-3.49, 2.07, 12.05], [-3.48, 5.42, 13.18], [-1.74, 3.32, 13.54], [-1.72, 0.9, 14.02], [-3.5, 2.56, 15.55], [-1.72, 4.91, 15.38], [-3.48, 0.01, 15.52], [-1.82, 0.77, 17.35], [-1.78, 3.26, 17.26], [-3.53, 5.07, 17.54], [-0.0, 1.72, 7.68], [-5.23, 6.64, 7.88], [-5.23, 4.18, 8.14], [-0.0, 5.94, 9.7], [-5.23, 1.59, 9.85], [-0.0, 3.36, 9.67], [-5.23, 4.23, 11.26], [-5.22, 6.66, 11.68], [-0.0, 2.07, 12.05], [-0.01, 5.41, 13.18], [-5.23, 3.32, 13.53], [-5.24, 0.89, 14.0], [-6.93, 2.57, 15.53], [-5.26, 4.92, 15.36], [-6.96, 0.06, 15.63], [-5.09, 0.78, 17.41], [-5.24, 3.24, 17.31], [-0.0, 5.1, 17.57], [-5.72, 2.27, 30.72], [-3.63, 1.6, 30.39], [-5.72, 2.26, 28.45], [-3.63, 1.6, 27.77], [-4.33, 2.93, 26.72], [-2.24, 2.26, 26.0], [-4.33, 2.93, 24.18], [-2.24, 2.27, 23.47], [-5.01, 4.26, 22.44], [-2.92, 3.59, 21.68], [-5.07, 4.24, 19.76], [-2.96, 3.62, 19.29], [-2.94, 3.6, 30.72], [-0.84, 2.93, 30.39], [-2.93, 3.6, 28.45], [-0.85, 2.93, 27.77], [-1.54, 4.26, 26.72], [-6.42, 3.6, 26.0], [-1.55, 4.26, 24.2], [-6.41, 3.59, 23.48], [-2.24, 5.6, 22.43], [-0.15, 4.91, 21.77], [-2.24, 5.6, 19.93], [-0.18, 4.94, 19.61], [-4.33, 6.27, 30.72], [-2.24, 5.6, 30.39], [-4.33, 6.26, 28.45], [-2.24, 5.6, 27.77], [-2.94, 0.26, 26.72], [-0.84, 6.26, 26.0], [-2.94, 0.26, 24.18], [-0.85, 6.27, 23.48], [-3.64, 1.6, 22.41], [-1.54, 0.95, 21.74], [-3.62, 1.58, 19.85], [-1.54, 0.89, 19.48], [-1.54, 0.93, 30.72], [-6.42, 0.27, 30.39], [-1.54, 0.93, 28.45], [-6.42, 0.26, 27.77], [-0.15, 1.6, 26.72], [-5.02, 0.93, 26.0], [-0.14, 1.6, 24.2], [-5.03, 0.93, 23.44], [-0.84, 2.93, 22.48], [-5.73, 2.27, 21.68], [-0.88, 2.92, 19.66], [-5.71, 2.2, 19.24], [-0.15, 4.94, 30.72], [-5.03, 4.27, 30.39], [-0.15, 4.93, 28.45], [-5.03, 4.26, 27.77], [-5.72, 5.6, 26.72], [-3.63, 4.93, 26.0], [-5.71, 5.6, 24.19], [-3.63, 4.93, 23.44], [-6.42, 0.26, 22.43], [-4.33, 6.26, 21.69], [-6.42, 0.27, 19.91], [-4.35, 6.27, 19.26]], "relaxed_positions_A": [[-3.49, 1.72, 7.68], [-1.74, 6.64, 7.88], [-1.75, 4.18, 8.14], [-3.49, 5.94, 9.7], [-1.75, 1.59, 9.85], [-3.49, 3.36, 9.67], [-1.74, 4.23, 11.26], [-1.74, 6.66, 11.68], [-3.49, 2.07, 12.05], [-3.47, 5.42, 13.21], [-1.75, 3.33, 13.55], [-1.74, 0.91, 14.01], [-3.48, 2.55, 15.63], [-1.73, 4.89, 15.43], [-3.48, 0.0, 15.55], [-1.8, 0.75, 17.35], [-1.72, 3.24, 17.32], [-3.52, 5.05, 17.59], [-0.0, 1.72, 7.68], [-5.23, 6.64, 7.88], [-5.23, 4.18, 8.14], [-0.0, 5.94, 9.7], [-5.23, 1.59, 9.85], [-0.0, 3.36, 9.67], [-5.23, 4.23, 11.26], [-5.22, 6.66, 11.68], [-0.0, 2.07, 12.05], [-0.02, 5.43, 13.2], [-5.23, 3.32, 13.53], [-5.22, 0.89, 13.99], [-6.94, 2.55, 15.55], [-5.24, 4.89, 15.38], [-6.96, 0.03, 15.59], [-5.05, 0.8, 17.45], [-5.26, 3.25, 17.34], [0.02, 5.13, 17.58], [-5.73, 2.28, 30.74], [-3.64, 1.61, 30.41], [-5.73, 2.27, 28.47], [-3.64, 1.6, 27.8], [-4.34, 2.94, 26.75], [-2.24, 2.27, 26.02], [-4.33, 2.94, 24.21], [-2.25, 2.28, 23.49], [-5.02, 4.27, 22.44], [-2.93, 3.6, 21.71], [-5.08, 4.25, 19.8], [-2.95, 3.62, 19.34], [-2.94, 3.61, 30.74], [-0.85, 2.94, 30.41], [-2.94, 3.6, 28.47], [-0.85, 2.94, 27.8], [-1.55, 4.27, 26.75], [-6.43, 3.6, 26.02], [-1.56, 4.27, 24.23], [-6.42, 3.59, 23.51], [-2.24, 5.61, 22.45], [-0.15, 4.92, 21.8], [-2.24, 5.61, 19.95], [-0.18, 4.96, 19.62], [-4.34, 6.28, 30.74], [-2.25, 5.61, 30.41], [-4.34, 6.27, 28.47], [-2.25, 5.6, 27.8], [-2.94, 0.27, 26.75], [-0.85, 6.27, 26.02], [-2.95, 0.27, 24.21], [-0.85, 6.27, 23.52], [-3.65, 1.6, 22.43], [-1.54, 0.95, 21.77], [-3.63, 1.59, 19.87], [-1.55, 0.9, 19.49], [-1.55, 0.94, 30.74], [-6.43, 0.28, 30.41], [-1.55, 0.94, 28.47], [-6.43, 0.27, 27.8], [-0.16, 1.6, 26.75], [-5.03, 0.94, 26.02], [-0.14, 1.6, 24.23], [-5.03, 0.94, 23.46], [-0.85, 2.94, 22.48], [-5.73, 2.27, 21.7], [-0.89, 2.93, 19.76], [-5.73, 2.22, 19.28], [-0.16, 4.94, 30.74], [-5.03, 4.28, 30.41], [-0.15, 4.94, 28.47], [-5.03, 4.27, 27.8], [-5.73, 5.6, 26.75], [-3.64, 4.94, 26.02], [-5.71, 5.61, 24.22], [-3.64, 4.94, 23.47], [-6.43, 0.27, 22.45], [-4.34, 6.27, 21.71], [-6.44, 0.28, 19.94], [-4.35, 6.28, 19.27]], "largest_force_eV_per_A": 0.033}, "notes_on_the_results": {"warnings": ["The comparison with measurements ranked the pairs of endings by their works of separation less the learned potential's costs of cutting their faces, and wasn't repeated with this ranking.", "Another pair of endings ties with the first in this ranking, so its values could have come first."], "why_null": "Values of other_endings that aren't known to be sound are left out."}, "run_times": ["structure search with the learned potential PET-MAD and D3 (96 atoms): 145 s on 16 vCPUs (Intel Xeon).", "r²SCAN+rVV10 relaxation of a slab in our DFT code, 7 runs (36 to 96 atoms): 39 to 421 s each on 16 vCPUs (AMD EPYC, Intel Xeon).", "r²SCAN+rVV10 single point of a slab in our DFT code, 7 runs (36 to 96 atoms): 26 to 386 s each on 16 vCPUs (AMD EPYC, Intel Xeon).", "r²SCAN+rVV10 single points of two or three slabs that differ in their far faces, for the ranking, in our DFT code, 2 runs (18 to 27 atoms): 99 to 127 s each on 16 vCPUs (Intel Xeon)."]}